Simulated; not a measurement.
{"formula": "CoNiGe", "space_group": "P6_3/mmc", "property": "magnetic ground state among collinear orders", "method": {"name": "r²SCAN", "program": "dft", "known_error": "On metals of V to Ni other than oxides and halides in our tests, it told rightly whether a magnet has a net moment or is an antiferromagnet in 82 of 96, made strong magnets' net moments 14% too large on average, and gave moments to 13 of 22 that have no magnetic order. Its competing phases and elements may have used any of our builds. Put on one zero, their energies agreed within 0.13 meV per atom in nine of ten, but about one magnetic run in fifty ended in another state."}, "notes": ["The moments are spins alone, and a site's is that within a sphere whose radius is about 0.4 of its atom's shortest bond.", "r²SCAN puts the magnetic metals Cr, Fe and Co too low in energy beside many of their compounds, so one that has been made can seem unstable, most of all where that element is among its competing phases.", "Plain r²SCAN's moments in the antiferromagnetic metals that we tested were about right where the measured ones are large, but 1 to 2 μB too high where those are about 2 μB or less. Plain r²SCAN also gives moments, small or large, to many metals that have no magnetic order."], "caution": "Some of these results are doubtful; see the notes after them.", "values": {"magnetic_order": "antiferromagnetic", "kind_of_order_is_decided_in_this_method": true, "net_moment_μB_per_formula_unit": 0.0, "site_moments_μB": {"Co": [1.56, -1.56], "Ni": [0.04, -0.04]}, "list_of_orders": [{"order": "the ground state's order (spins opposed in none of the Co–Co pairs at 2.49 Å, 2/3 at 4.02 Å and 1/3 at 6.96 Å)", "energy_meV_per_magnetic_atom": -64}, {"order": "spins opposed in none of the Co–Co pairs at 2.49 Å, 2/3 at 4.02 Å and 2/3 at 6.96 Å", "energy_meV_per_magnetic_atom": -50}, {"order": "parallel spins", "energy_meV_per_magnetic_atom": 0}, {"order": "spins opposed in half of the Co–Co pairs at 2.49 Å, 2/3 at 4.02 Å and 2/3 at 6.96 Å", "energy_meV_per_magnetic_atom": 71}, {"order": "spins opposed in all of the Co–Co pairs at 2.49 Å, none at 4.02 Å and none at 6.96 Å", "energy_meV_per_magnetic_atom": 141}]}, "structure": {"cell": {"a": 4.021, "c": 4.985}, "sites": [["Co", "2a", 0, 0, 0], ["Ni", "2c", "1/3", "2/3", 0.25], ["Ge", "2d", "1/3", "2/3", 0.75]], "relaxed_in": "r²SCAN", "starting_structure": "a calculated one from the Materials Project"}, "ground_state": {"method": "r²SCAN", "program": "dft", "energy_above_hull_meV_per_atom": 44}, "notes_on_the_results": {"notes": ["By their coarse meshes of k-points, the list's energies can be several meV off.", "Spins are parallel out to 2.49 Å, and opposed in 2/3 of the Co–Co pairs at 4.02 Å and in 2/3 at 4.73 Å. The spins form (110) layers 2.0 Å apart, two up and two down.", "This is the lowest state found from eight collinear starts. The list's distances and energies, per Co, are from rougher runs with fewer k-points, on the structure relaxed from parallel spins. With the two compared states relaxed and with the full k-points, this state lies 69 meV per Co below parallel spins. The list leaves out further states, from +87 up.", "In its magnetic order, a distortion strains the crystal by up to 0.7% and shifts atoms by up to 0.07 Å, which is averaged out in the structure that is given."]}}